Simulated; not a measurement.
{"formula": "MgHf2Zr", "space_group": "P4mm", "property": "relaxed structure and formation energy", "method": {"name": "r²SCAN", "program": "dft", "known_error": "On alloys and other crystals with few anions or none in our tests, it missed measured formation enthalpies by 0.05 eV per atom and volumes by 1.5% on average. Its competing phases and elements may have used any of our builds. Put on one zero, their energies agreed within 0.13 meV per atom in nine of ten, but about one magnetic run in fifty ended in another state."}, "notes": ["A learned potential took the relaxation's first steps, and DFT finished it. No distortion of lower symmetry was looked for, except any that an order of spins or orbitals brings, so the crystal may be unstable against one.", "The values with spin–orbit coupling rest on a further run, with no atom moved. All the others leave it out.", "The hull is built from a list of measured and predicted phases of these elements, in the same method. Most of those were relaxed by a learned potential and then loosely by DFT, which in a few left the potential's cell as it was.", "In our tests the cohesive energies of 22 transition metals missed by 0.4 eV per atom on average, and a compound carries its elements' errors in proportion.", "The states at the Fermi level are averaged over about 0.1 eV.", "A label such as Hf1 counts that element's sites, in the structure's order.", "The formation energy is relative to hcp Mg, hcp Hf and ω-Zr (lower in r²SCAN than its usual form).", "Our list of phases has no other structure of this formula, so none was compared."], "structure": {"cell": {"a": 3.128, "c": 9.247}, "sites": [["Mg", "1a", 0, 0, 0], ["Hf", "1a", 0, 0, 0.4928], ["Hf", "1b", 0.5, 0.5, 0.2595], ["Zr", "1b", 0.5, 0.5, 0.7368]], "relaxed_in": "r²SCAN", "before_relaxation": {"source": "a calculated one from the Open Quantum Materials Database", "space_group": "P4mm", "cell": {"a": 3.14, "c": 9.129}, "sites": [["Mg", "1a", 0, 0, 0], ["Hf", "1a", 0, 0, 0.4939], ["Hf", "1b", 0.5, 0.5, 0.2587], ["Zr", "1b", 0.5, 0.5, 0.7389]]}}, "values": {"formation_energy_eV_per_atom": 0.025, "energy_above_hull_meV_per_atom": 40, "cohesive_energy_eV_per_atom": 5.01, "band_gap_eV": 0.0, "states_at_fermi_level_per_eV_per_atom": 0.95, "unenhanced_sommerfeld_coefficient_mJ_per_K2_per_mol_of_atoms": 2.25, "density_g_per_cm3": 8.67, "volume_Å3_per_atom": 22.62, "magnetic_order": "none", "formation_energy_with_spin_orbit_eV_per_atom": 0.024, "band_gap_with_spin_orbit_eV": 0.0, "states_at_fermi_level_with_spin_orbit_per_eV_per_atom": 0.96, "dimensions_of_bonding": 3, "is_polar": true, "nearest_neighbours_Å": {"Hf–Hf": 3.09, "Mg–Mg": 3.13, "Zr–Zr": 3.13}, "neighbours": {"Mg": "4 Mg at 3.13 Å, 4 Hf at 3.26 Å and 4 Zr at 3.29 Å [cuboctahedron]", "Hf1": "8 Hf (4 at 3.09 and 4 at 3.13 Å) and 4 Zr at 3.16 Å [cuboctahedron]", "Hf2": "8 Hf (4 at 3.09 and 4 at 3.13 Å) and 4 Mg at 3.26 Å [cuboctahedron]", "Zr": "4 Zr at 3.13 Å, 4 Hf at 3.16 Å and 4 Mg at 3.29 Å [cuboctahedron]"}, "lowest_mixture_of_other_formulas": [{"formula": "MgHf", "space_group": "P4/nmm", "share_of_atoms": 0.5, "formation_energy_eV_per_atom": -0.007, "structure_is_from": "Alexandria"}, {"formula": "HfZr2", "space_group": "P6/mmm", "share_of_atoms": 0.375, "formation_energy_eV_per_atom": -0.03, "structure_is_from": "OQMD"}, {"formula": "Hf", "share_of_atoms": 0.125}], "energy_above_that_mixture_meV_per_atom": 40}, "notes_on_the_results": {"notes": ["No lower state came from starting with parallel or opposed spins."]}, "run_times": {"relaxation_and_ground_state": ["The learned potential PET-MAD, first guess at the structure, which DFT may not use (4 atoms): 13 s on 4 vCPUs (AMD EPYC).", "r²SCAN single point, 11 runs: from 6 s (4 atoms, 100 k-points, spin-polarised) to 34 s (8 atoms, 200 k-points, spin-polarised, light settings) on 4 vCPUs (AMD EPYC), summing to 3.0 min.", "r²SCAN relaxation (4 atoms, 392 k-points, 5 steps): 18 s on 4 vCPUs (AMD EPYC).", "r²SCAN relaxation (4 atoms, 2,250 k-points, 6 steps): 19 s on 16 vCPUs (AMD EPYC).", "r²SCAN single point with band energies (4 atoms, 486 k-points, bands at 234 k-points): 23 s on 4 vCPUs (AMD EPYC).", "r²SCAN single point with density of states (4 atoms, 1,600 k-points): 27 s on 4 vCPUs (AMD EPYC).", "r²SCAN+SOC single point with density of states (4 atoms, 1,600 k-points): 21 s on 16 vCPUs (AMD EPYC).", "Together these used 28 vCPU-minutes."]}}